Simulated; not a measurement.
{"material": "amorphous Zn₄₂Sn₂₇W₁₈Si₁₃ oxide", "nominal_atomic_percent": {"O": 63.77, "Si": 4.71, "Sn": 9.78, "W": 6.52, "Zn": 15.22}, "how_its_cells_were_made": "The learned potential PET-MAD-S 1.6 cooled 6 melts of about 99 atoms (starting temperature 3200 to 3800 K) at 71 to 84 K/ps, with its pressure corrected to DFT's, to 45% of their starting temperature, and then to 300 K in a few ps. VASP, in r²SCAN+rVV10 without spin, then relaxed each glass's atoms and volume at 0 K. Springs kept the hot anions from pairing. So fast a quench leaves more disorder than a real glass has, and the composition may really crystallise or unmix.", "cells": 6, "density": {"method": "The volume that VASP's r²SCAN+rVV10 gave after the learned potential's quench.", "known_error": "It was 4% from the measured density (root mean square) in 45 oxide glasses and dense films.", "g_per_cm3": 5.7}, "thermal_conductivity": {"method": "Calculated by the harmonic theory of Allen and Feldman, in r²SCAN+rVV10 without spin, by our plane-wave PAW DFT code. That relaxed each cell's atoms again at its volume, to 0.003 eV/Å, and found its force constants by perturbation theory, at 500 eV and Γ. They were interpolated to 4×4×4 wavevectors, with the long-ranged forces of the Born charges. A mode's diffusivity sums its couplings to the others by the heat flux, and we gave that sum's delta function a Gaussian's standard deviation of 1.1 meV, which is four spacings of the lower half of the modes. The modes have Bose–Einstein statistics, and the structure is frozen at every temperature. Anharmonicity, the long free paths of sound waves, any electrons' heat and a film's interfaces are left out.", "known_error": "It usually reads low, and it failed its check on films. For about 55 bulk oxide glasses at room temperature, it gave a median 0.8 of the measured value, and 0.65 to 1.1 for eight in ten. About a quarter of those were measured as diffusivities, which we multiplied by our own heat capacities. For 19 oxide and nitride films the median was 0.8 too, but that range was 0.5 to 1.6, and it predicted the changes between one laboratory's films no better than assuming none. In–Zn and In–Ga–Zn oxides read 0.45 to 0.75, and no oxide of Hf or Zr could be checked. Other temperatures are nearly unchecked, and the cold values can be much lower still, as Si₃N₄'s was at 100 K.", "numerical_tests": "In tests on three to fourteen oxide cells each, other k-points, a higher cutoff or HSE06 moved the value at 300 K by under 2%. Twice the atoms moved Al₂O₃'s by 2%, and SiO₂'s by −1 ± 8%. VASP's force constants, with our own sum, agreed within 3% in two cells.", "at_300_k_w_per_m_k": 0.61, "its_standard_error_over_the_cells": 0.007, "by_cell_at_300_k_w_per_m_k": {"1": 0.608, "2": 0.624, "3": 0.577, "4": 0.622, "5": 0.616, "6": 0.615}, "thermal_diffusivity_at_300_k_mm2_per_s": 0.263, "by_temperature_w_per_m_k": {"100 K": 0.362, "150 K": 0.465, "200 K": 0.531, "250 K": 0.577, "300 K": 0.61, "400 K": 0.652, "500 K": 0.676, "600 K": 0.691}}, "minimum_thermal_conductivity": {"method": "Cahill and Pohl's formula, for comparison, with the speeds of sound from Voigt's averages of VASP's r²SCAN+rVV10 elastic constants. For those a learned potential proposed how the ions follow a strain.", "known_error": "For about 75 oxides and nitrides, the value at 300 K was a median 1.0 times the measured one, and 0.7 to 1.6 for eight in ten. Such cells' Young's moduli average about a fifth under the measured ones, so the speeds are probably a tenth low.", "longitudinal_and_transverse_speeds_km_per_s": [4.44, 2.31], "at_300_k_w_per_m_k": 0.83, "at_high_temperature_w_per_m_k": 0.91}, "thermodynamics": {"method": "Our harmonic sums over the same r²SCAN+rVV10 modes of our DFT code, at constant volume.", "known_error": "They weren't checked against measurements. They leave out anharmonicity, expansion, the glass transition and the configurational entropy.", "heat_capacity_j_per_g_k": {"100 K": 0.184, "150 K": 0.264, "200 K": 0.325, "250 K": 0.372, "300 K": 0.407, "400 K": 0.455, "500 K": 0.484, "600 K": 0.502}, "vibrational_entropy_at_300_k_j_per_k_and_mole_of_atoms": 20.7, "zero_point_energy_mev_per_atom": 72.2}, "vibrations": {"method": "Our sums over the same harmonic r²SCAN+rVV10 modes and Allen–Feldman diffusivities of our DFT code, with the cells pooled. A participation ratio is 1 where all atoms share a mode's energy equally.", "known_error": "They weren't checked against measurements. In four cells of various glasses, VASP's wavenumbers agreed within about 5 cm⁻¹ (root mean square). So small a cell describes the lowest band poorly, and overstates a localised mode's participation ratio.", "columns": ["per cent of the modes", "their mean diffusivity in mm²/s", "per cent of the conductivity at 300 K", "their mean participation ratio at Γ", "per cent of the infrared intensity at Γ, by the Born charges of every cell"], "by_wavenumber_per_cm": {"0 to 100": [11.4, 0.459, 26.9, 0.25, 1.0], "100 to 200": [19.7, 0.336, 32.8, 0.35, 4.9], "200 to 300": [15.6, 0.24, 17.2, 0.37, 9.3], "300 to 400": [12.6, 0.177, 9.2, 0.29, 10.1], "400 to 500": [10.5, 0.14, 5.2, 0.21, 12.2], "500 to 600": [8.6, 0.153, 4.0, 0.16, 14.1], "600 to 700": [6.4, 0.135, 2.1, 0.11, 11.0], "700 to 800": [4.4, 0.127, 1.1, 0.08, 11.9], "800 to 900": [4.2, 0.141, 0.9, 0.09, 12.0], "900 to 1000": [4.6, 0.088, 0.5, 0.07, 8.5], "1000 to 1100": [1.7, 0.074, 0.1, 0.05, 4.3], "1100 to 1200": [0.2, 0.023, 0.0, 0.03, 0.8]}}, "dielectric_response": {"method": "Perturbation theory in r²SCAN+rVV10 by our DFT code, on a shifted 2×2×2 mesh, with the ions' part from the harmonic modes at Γ. One soft mode can dominate that part in a cell, so these are medians over every cell.", "known_error": "These weren't themselves checked against measurements. In 356 oxide cells both constants were a median 2% above those of a method in VASP, whose static constant erred by about 25% against measured oxides. That one was 1.6 to 1.8 times too high for five of nine films with much La or Zr, and only 0.4 to 0.6 of the four highest measured constants, those of Nb₂O₅, SrTa₂O₆, LaLuO₃ and a bismuth borate.", "electronic_dielectric_constant": 3.73, "static_dielectric_constant": 11.9, "mean_born_charges_e": {"O": -1.94, "Si": 3.34, "Sn": 4.07, "W": 5.25, "Zn": 2.25}}, "run_times": ["r²SCAN+rVV10 relaxation, perturbation theory with a field and Allen–Feldman sums in our DFT code, 6 runs (96 to 100 atoms): 522 to 600 s each on 16 vCPUs (AMD EPYC)."]}